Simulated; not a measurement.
{"formula": "CaZrO3", "space_group": "P4mm", "property": "refractive index and optical absorption", "method": {"name": "r²SCAN by independent particles, moved to HSE06's gap, without excitons, local fields, phonons or spin–orbit coupling", "program": "dft", "known_error": "In our tests on 54 crystals with direct gaps over 1.2 eV, it missed the refractive index measured below the gap by 3% on average, while Abbe numbers were about a quarter too high, and absorption near the edge was often only half the measured."}, "notes": ["The remaining notes are on the crystal's structure and ground state.", "The gap in r²SCAN is typically 20 to 30% too narrow, by our tests."], "caution": "The crystal's structure or ground state is in some doubt; see the notes after the results.", "values": {"refractive_index_at_long_wavelengths": 1.92, "electronic_permittivity": 3.7, "refractive_index_at_589_nm": 1.96, "birefringence_at_long_wavelengths": 0.001, "birefringence_at_589_nm": 0.001, "abbe_number": 40, "onset_of_direct_absorption_at_1_per_μm_eV": 5.7, "onset_above_band_gap_eV": 0.64, "onset_of_direct_absorption_at_10_per_μm_eV": 6.35, "direct_absorption_at_589_nm_per_μm": 0, "efficiency_of_an_ideal_solar_cell_0.5_μm_thick_by_direct_absorption_percent": 0.0}, "measured": ["Measured on CaZrO3 (orthorhombic perovskite, Pnma): refractive index 2.06 (at 589 nm, greatest principal value).", "Measured on CaZrO3 (orthorhombic perovskite, Pnma): refractive index 2.05 (at 589 nm, least principal value)."], "structure": {"cell": {"a": 4.046, "c": 4.335}, "sites": [["Ca", "1a", 0, 0, 0], ["Zr", "1b", 0.5, 0.5, 0.6035], ["O", "1b", 0.5, 0.5, 0.1507], ["O", "2c", 0.5, 0, 0.6978]], "relaxed_in": "r²SCAN", "starting_structure": "a guess, made by putting other elements into a known structure and scaling its cell"}, "ground_state": {"method": "r²SCAN", "program": "dft", "energy_above_hull_meV_per_atom": 133, "magnetic_order": "none"}, "notes_on_the_results": {"notes": ["Every transition is moved up by 1.11 eV, which makes the least direct gap 5.57 eV, as in HSE06. The band gap in HSE06 is 5.06 eV, and without phonons nothing is absorbed between the two.", "The transition across r²SCAN's least direct gap, at Γ, is forbidden or nearly so: its Kane energy 2|p|²/m is under 0.01 eV. The first transition at that point whose mean Kane energy is 1 eV or more lies 0.50 eV higher.", "Some polarisation reaches 1 per μm at 5.69 eV, and at 5.83 eV all of them do, a spread of 0.14 eV. By axis, it is first reached at 5.69 eV across c and 5.83 eV along c.", "Up to 13 eV, the mean ε₂, smoothed by 0.1 eV, has peaks of 8.9 at 7.8 eV and 5.3 at 10.2 eV.", "The onsets share the error of HSE06's gap. In our tests on crystals other than halides to which it gave 4 to 6 eV, HSE06 missed 14 measured band gaps by 0.4 eV on average, nearly always too narrow, and 28 edges of absorption by as much, either way.", "The remaining notes are on the crystal's structure and ground state.", "The crystal's relaxation moved far from the starting structure.", "The crystal lies 133 meV per atom above another structure of this formula, a measured one (COD 1532747) in space group Pnma."]}, "run_times": {"this_property": ["HSE06 single point with band energies (5 atoms, 5×5×5 k-mesh, bands at 7 k-points): 9 s on 16 vCPUs (Intel Xeon).", "r²SCAN single point with independent-particle optics (5 atoms, 250 k-points, 46 bands, k·p interpolation between the k-points): 23 s on 4 vCPUs (Intel Xeon).", "r²SCAN single point with independent-particle optics (5 atoms, 250 k-points, 1 k-point for the optics, 20 empty bands): 13 s on 4 vCPUs (Intel Xeon).", "Together these used 4.8 vCPU-minutes."]}}